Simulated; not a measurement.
{"formula": "CrBO3", "space_group": "R-3c", "property": "band gap and magnetic moments under pressure", "method": {"name": "r²SCAN+U (U = 1 eV on Cr), from cells of slightly less and more volume with the shape and atoms relaxed, at 0 K", "program": "dft", "known_error": "In our tests of r²SCAN on nine mostly stiff crystals without moments, the gap's dE/d ln V was on average 1.0 eV from the measured one and its dE/dP 7 meV per GPa, though a soft crystal's error per GPa can be many times that, and those tests say nothing of a magnet's slopes."}, "notes": ["The remaining notes are on the crystal's structure and ground state.", "In our tests on oxides, the gap in r²SCAN with a U missed measured ones by 0.5 eV on average, and was about as often too wide as too narrow.", "r²SCAN+U can choose the wrong magnetic order, or give one to a crystal that really has none."], "caution": "The crystal's structure or ground state is in some doubt; see the notes after the results.", "structure": {"cell": {"a": 4.585, "c": 14.306}, "sites": [["Cr", "6b", 0, 0, 0], ["B", "6a", 0, 0, 0.25], ["O", "18e", 0.3, 0, 0.25]], "relaxed_in": "r²SCAN+U (U = 1 eV on Cr)", "starting_structure": "a measured one from the Crystallography Open Database"}, "values": {"gap_slope_with_pressure_meV_per_GPa": 17.3, "gap_slope_with_log_volume_eV": -3.6, "least_direct_gap_slope_with_log_volume_eV": -3.38, "log_moment_slope_with_log_volume": 0.16, "hydrostatic_bulk_modulus_GPa": 207}, "ground_state": {"method": "r²SCAN+U", "program": "dft", "energy_above_hull_meV_per_atom": 0, "band_gap_eV": 2.71, "magnetic_order": "ferromagnetic", "kind_of_order_is_decided_in_this_method": false}, "notes_on_the_results": {"notes": ["With 2% less and more volume (steps of 0.02 in ln V), and the shape and atoms relaxed, in the same magnetic order, the pressure changes by +4.33 and −3.96 GPa, which is a bulk modulus of 207 GPa. Each 1% of volume changes a by 0.23% and c by 0.54%.", "The r²SCAN+U gap changes by +71 meV when squeezed and by −73 meV when stretched, so dE/d ln V is −3.60 eV and dE/dP is 17.3 meV per GPa.", "The least direct gap changes by +67 meV when squeezed and by −68 meV when stretched, so its dE/d ln V is −3.38 eV and its dE/dP is 16.3 meV per GPa.", "The integral of the spin density's size, which is 0.63 μB per atom, changes by −0.31% when squeezed and by +0.34% when stretched, so d ln m/d ln V is 0.16. The net moment doesn't change.", "The remaining notes are on the crystal's structure and ground state.", "The magnetic order is undecided, since the lowest states are too close to rank with confidence.", "The gap depends on the order: in r²SCAN+U and on the same k-points, another state, with opposed spins and no net moment, has a gap that is 0.26 eV wider."]}, "run_times": {"this_property": ["r²SCAN+U relaxation in a fixed cell, 5 runs (10 atoms, 448 k-points, spin-polarised): from 12 s (1 step) to 29 s (3 steps) on 16 vCPUs, summing to 1.7 min.", "r²SCAN+U single point with band energies, 3 runs (10 atoms, 448 k-points, spin-polarised): from 18 s to 33 s (both of those: bands at 30 k-points) on 4 vCPUs (AMD EPYC), summing to 72 s.", "Together these used 32 vCPU-minutes."]}}